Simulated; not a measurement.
{"formula": "TaRh6Be5", "space_group": "Immm", "property": "Bader charges", "method": {"name": "r²SCAN, with Bader's analysis of the density", "program": "our DFT code", "known_error": "In our tests on over 100 crystals, our DFT code's and VASP's mean charges of an element differed by 0.01 e in the median, and by about 0.3 e at most, in perchlorates, where our DFT code's match a calculation with all the electrons."}, "notes": ["Sites are numbered by element in the order of the structure's list, and are given only where an element's atoms differ by 0.05 e or more.", "A Bader charge is not an oxidation state: in a salt it's usually smaller, and in an alloy it also counts how the atoms share the space.", "Our own script averages the atoms' charges, and gives any maximum of the density on a bond between two like atoms of a non-metal or metalloid to those atoms.", "Electrons between the atoms, as in an electride, count as an atom's unless the density has a maximum there.", "The values leave out spin–orbit coupling."], "structure": {"cell": {"a": 4.048, "b": 5.726, "c": 12.021}, "sites": [["Ta", "2a", 0, 0, 0], ["Rh", "4h", 0, 0.2311, 0.5], ["Rh", "8l", 0, 0.2593, 0.1717], ["Be", "2d", 0.5, 0, 0.5], ["Be", "4i", 0, 0, 0.3285], ["Be", "4j", 0.5, 0, 0.1609]], "relaxed_in": "r²SCAN", "starting_structure": "a calculated one from the Alexandria database"}, "values": {"mean_charges_e": {"Ta": 1.56, "Rh": -1.54, "Be": 1.53}, "charges_of_unlike_sites_e": {"Rh1": -1.61, "Rh2": -1.5}, "mean_basin_volumes_Å3": {"Ta": 11.3, "Rh": 19.4, "Be": 2.3}}, "ground_state": {"method": "r²SCAN", "program": "our DFT code", "energy_above_hull_meV_per_atom": 0, "magnetic_order": "none"}, "run_times": {"this_property": ["Our DFT code, r²SCAN single point with Bader charges (12 atoms, 576 k-points): 55 s on 4 vCPUs (Intel Xeon)."]}}